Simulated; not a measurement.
{"formula": "Cu2ZnGeTe4", "space_group": "I-42m", "property": "dilute substitutional solute", "of": {"solute": "La"}, "method": {"name": "r²SCAN+rVV10 supercell, relaxed in a fixed cell and corrected for its strain", "program": "dft", "known_error": "In pure non-magnetic metals, plain r²SCAN missed 22 measured heats of solution by 0.13 eV on average and up to 0.5, 32 changes of volume by 0.6 Å³ and up to 3.8, with transition metals' the worst, and 18 bindings with a vacancy by 0.07 eV and up to 0.2, and all three heats at saturation were 0.3 to 0.7 eV too high; no compound was checked."}, "notes": ["One atom of La took the place of one of Ge or Zn or Cu or Te in a supercell of 48 atoms that repeats every 11.2 Å, and the atoms were relaxed in the fixed cell. Each of four unlike sites was calculated.", "The values leave out spin–orbit coupling.", "The remaining notes are on the crystal's structure and ground state.", "r²SCAN+rVV10 puts Cu's and Ag's filled d levels too high, so such a compound's gap is typically 0.6 to 1.1 eV too narrow, and can close."], "caution": "Some of these results are doubtful; see the notes after them.", "structure": {"cell": {"a": 5.994, "c": 11.917}, "sites": [["Cu", "4d", 0, 0.5, 0.25], ["Zn", "2a", 0, 0, 0], ["Ge", "2b", 0, 0, 0.5], ["Te", "8i", 0.2487, 0.2487, 0.3674]], "relaxed_in": "r²SCAN+rVV10", "starting_structure": "a calculated one from the Materials Project"}, "values": {"replaces": "Ge", "heat_of_solution_from_its_element_eV": -2.64, "chemical_potential_of_the_replaced_atom_for_that_heat_from_its_element_eV": -0.14, "heat_of_solution_at_saturation_eV": 2.15, "change_of_volume_Å3_per_solute_atom": 13.8}, "ground_state": {"method": "r²SCAN+rVV10", "program": "dft", "energy_above_hull_meV_per_atom": 14, "magnetic_order": "none"}, "notes_on_the_results": {"notes": ["Its heat of solution on Ge is −2.64 eV, counted from double hcp La (space group P6_3/mmc), so dissolving it gives off heat. That is for the growth of the host that favours the solute most, with a chemical potential, counted from the element at 0 K, of −0.14 eV for Ge, in equilibrium with elemental Te and solid GeTe from Alexandria. The heat would be −2.62 eV on Zn, −1.66 eV on Cu and 0.20 eV on Te, in the growth that favours each. So those differences needn't be site preferences. The La prefers the site of Ge to that of Zn by 0.02 eV where the host is grown poorest in Ge or Zn or Cu or Te. At saturation the heat on Ge is 2.15 eV, with chemical potentials, counted from the elements at 0 K, of −4.65 eV for La and 0.00 eV for Ge, in equilibrium with elemental Ge, solid GeTe from Alexandria and solid LaTe₂ from the Materials Project. That heat depends on how stable solid GeTe really is, for which only a predicted structure was used. The higher the heat at saturation, the less dissolves.", "With the La on Ge, relaxing moves the nearest atoms: 4 Te by between 0.50 Å inwards and 0.52 Å outwards. The La ends 1.35 Å off the site, and as nearest neighbours has 4 Te at 3.00 to 3.49 Å, 2 Cu at 3.24 to 3.32 Å and 1 Zn at 3.36 Å. By the cell's stress and the host's bulk modulus, each atom of La would swell the crystal by 13.8 Å³, or 52% of a mean atom's volume. For the fixed cell's strain, 0.02 eV has been taken off its energy there. This state has no moments, and no run started with one on the solute.", "On Zn the La would change the volume by +24.3 Å³, ends 1.48 Å off the site, and has 4 Te at 3.03 to 3.53 Å, 2 Cu at 3.14 to 3.21 Å and 1 Ge at 3.39 Å. On Cu it would change the volume by +30.3 Å³, ends 1.44 Å off the site, and has 5 Te at 3.02 to 3.39 Å, 1 Cu at 3.12 Å, 1 Zn at 3.34 Å and 1 Ge at 3.46 Å. On Te it would change the volume by +11.1 Å³, ends 1.21 Å off the site, and has 5 Te at 3.16 to 3.58 Å, 1 Ge at 3.23 Å and 2 Cu at 3.29 to 3.41 Å.", "No site between the atoms was calculated. Each cell was relaxed again after the La had been pushed 0.3 Å off its place, so that no symmetry could hold it. That gained no more than 0.02 eV. A lower form may still have been missed. Zero-point motion and the entropy of vibrations are left out.", "Only the neutral solute was calculated. The host's bands only touch or overlap slightly, so the real crystal may have a gap, and a charged solute may then cost less."]}, "run_times": {"this_property": ["Choice of a supercell: 3 s on 16 vCPUs (AMD EPYC).", "r²SCAN+rVV10 single point (8 atoms, 840 k-points): 34 s on 16 vCPUs (AMD EPYC).", "r²SCAN+rVV10 single point, 10 runs: from 42 s (8 atoms, 840 k-points) to 5.3 min (48 atoms, 140 k-points) on 16 vCPUs (AMD EPYC), summing to 26 min.", "r²SCAN+rVV10 relaxation in a fixed cell, 12 runs (48 atoms, 12 k-points): from 53 s (5 steps) to 3.6 min (18 steps) on 16 vCPUs (AMD EPYC), summing to 19 min.", "Together these used 12 vCPU-hours.", "Its runs, timed or not, include those on the perfect crystal, but not any shared ones behind its elements' energies and its competing phases."]}}